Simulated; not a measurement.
{"formula": "LiAgIn2Te4", "space_group": "I-42m", "property": "spin–orbit splittings at the band edges", "method": {"name": "r²SCAN with spin–orbit coupling", "program": "dft", "known_error": "In our tests on 11 semiconductors with no atom heavier than tellurium, r²SCAN's split-off energies were typically 5% under the measured ones (in Carrier and Wei, arXiv:cond-mat/0403409), while its gaps are usually too narrow, and its spin splittings have had only one test against measurement (Sakano et al., arXiv:1205.3005)."}, "notes": ["The bands, and so the gap, were made self-consistent with spin–orbit coupling, with no atom moved.", "The remaining notes are on the crystal's structure and ground state.", "r²SCAN+rVV10 puts Cu's and Ag's filled d levels too high, so such a compound's gap is typically 0.6 to 1.1 eV too narrow, and can close.", "With spin–orbit coupling a gap in r²SCAN+rVV10 is usually too narrow, so it needn't be nearer the real one than the gap without."], "caution": "The crystal's structure or ground state is in some doubt; see the notes after the results.", "structure": {"cell": {"a": 6.335, "c": 13.081}, "sites": [["Li", "2a", 0, 0, 0], ["Ag", "2b", 0, 0, 0.5], ["In", "4d", 0, 0.5, 0.25], ["Te", "8i", 0.2454, 0.2454, 0.1205]], "relaxed_in": "r²SCAN+rVV10", "starting_structure": "a calculated one from the Alexandria database"}, "values": {"r²SCAN_gap_without_the_coupling_eV": 0.89, "r²SCAN_gap_with_the_coupling_eV": 0.68, "valence_top_at": "Γ", "conduction_bottom_at": "Γ", "valence_split_off_energy_eV": 0.68, "valence_spin_splitting_meV": 0, "valence_spin_splitting_coefficient_α_eV_Å": 0.2, "conduction_spin_splitting_meV": 0, "conduction_spin_splitting_coefficient_α_eV_Å": 0.21}, "ground_state": {"method": "r²SCAN+rVV10", "program": "dft", "energy_above_hull_meV_per_atom": 8, "magnetic_order": "none"}, "notes_on_the_results": {"notes": ["Without the coupling, the valence edge at Γ has three levels within 191 meV. With it, the second pair of levels there lies 102 meV lower than the first, and the third 748 meV lower. That fits one threefold level which the crystal field has split, with a split-off energy of 678 meV, though the levels' orbitals weren't examined.", "Without the coupling, the conduction edge isn't a threefold level that lies clear of the other bands, so it gets no split-off energy.", "Spins at the valence edge: the band's two branches lie within 1 meV of each other. Near Γ they part by 2αk, with a linear coefficient α of 0.20 eV Å across [0 0 1] and next to nothing along it. The two branches carry next to no spin.", "Spins at the conduction edge: the band's two branches lie within 1 meV of each other. Near Γ they part by 2αk, with a linear coefficient α of 0.21 eV Å across [0 0 1] and next to nothing along it. The spins turn the opposite way to k as k goes round the point, in Dresselhaus's pattern. Their component along any one axis makes up at most 50% of their squared length, with each direction of k weighted by its splitting squared. Rashba's pattern makes up 0% of the spins' squared length, with the same weights.", "The remaining notes are on the crystal's structure and ground state.", "Another structure of this formula, one from OQMD in space group I-4, lies 7 meV per atom below the crystal."]}, "run_times": {"this_property": ["r²SCAN single point, 2 runs (8 atoms): 9 s (32 k-points) and 17 s (147 k-points) on 4 vCPUs (Intel Xeon).", "r²SCAN single point with band energies, 2 runs (8 atoms, 5×5×5 k-mesh): 20 s (bands at 10 k-points) and 38 s (bands at 61 k-points) on 4 vCPUs (Intel Xeon).", "r²SCAN+SOC single point with band energies (8 atoms, 75 k-points, with a search for the band edges over many further k-points): 39 s on 16 vCPUs (Intel Xeon).", "Together these used 16 vCPU-minutes."]}}